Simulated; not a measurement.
{"material": "Be(0001) on CoSi(110) (FeSi structure)", "family": "metal films on silicides and a germanide", "design": {"metal": "Be(0001)", "substrate": "CoSi(110)"}, "interface": "Be(0001) on CoSi(110) (FeSi structure)", "metal_structure": "hcp", "model": "A clean film on a clean face, at 0 K. It is strained to a common cell with at least six of its atoms to a layer, and never to a smaller one or a multiple of that, even where the two lattices match, so it usually meets the face at many different sites. The work of adhesion is the work to part them, or twice the metal's surface energy if that is less. The contact angle follows from it by the Young–Dupré equation.", "method": "r²SCAN+rVV10 with PAW at 450 eV, in the DFT code. The learned potential PET-MAD searched for the face's reconstruction and the film's placing, and DFT relaxed the lowest that it found, with the ceramic's lower half held and the film's outer layers rigid. There is no dipole correction. Each material's crystal and surface energy, and an insulator's band edges, were calculated once beforehand, and aren't among this design's timed runs.", "check_against_measurements": {"summary": "No measurement of wetting was found for these crystals, so the values are unchecked. On insulating oxides and halides, the same method's changes were 0.73 J/m² off, against 0.84 for predicting none.", "properties": {}}, "work_of_adhesion_J_per_m2": 2.51, "work_to_part_J_per_m2": 2.51, "work_to_part_before_sides_relax_J_per_m2": 3.72, "work_to_part_by_PET_MAD_J_per_m2": 1.92, "given_back_as_sides_relax_J_per_m2": {"film": 0.96, "ceramic": 0.25}, "contact_angle_degrees": 75, "metal_surface_energy_J_per_m2": 1.99, "ceramic_surface_energy_mean_of_both_faces_J_per_m2": 2.45, "first_layer_above_highest_ceramic_atom_angstrom": 1.41, "first_layer_to_nearest_ceramic_atom": {"Be–Si": {"least_angstrom": 2.11, "mean_angstrom": 2.31, "film_atoms": 12, "film_atoms_near_the_least": 9, "near_means_within_angstrom": 0.35}, "Be–Co": {"least_angstrom": 2.2, "mean_angstrom": 2.57, "film_atoms": 12, "film_atoms_near_the_least": 7, "near_means_within_angstrom": 0.35}}, "in_the_top_angstrom_of_a_cell_of_the_bare_face": "2 Si and 1 Co", "area_angstrom2": 54.2, "film_principal_strains": [0.0539, -0.0319], "angle_as_laid_between_film_shortest_in_plane_bond_and_face_shortest_repeat_degrees": 0.0, "k_mesh": [6, 2, 1], "crystals": ["CoSi is indexed in P213, with a = 4.376 Å, as DFT relaxed it. It started from the Crystallography Open Database's entry 1010036, which PET-MAD relaxed first."], "structure_relaxed_by_PET_MAD": {"cell_angstrom": [[0.0, 4.376, 0.0], [-12.376, 0.0, 0.0], [0.0, 0.0, 26.654]], "elements": ["Si", "Si", "Co", "Co", "Si", "Si", "Co", "Co", "Co", "Co", "Co", "Co", "Si", "Si", "Si", "Si", "Si", "Si", "Co", "Co", "Si", "Si", "Co", "Co", "Co", "Co", "Co", "Co", "Si", "Si", "Si", "Si", "Si", "Si", "Co", "Co", "Si", "Si", "Co", "Co", "Co", "Co", "Co", "Co", "Si", "Si", "Si", "Si", "Be", "Be", "Be", "Be", "Be", "Be", "Be", "Be", "Be", "Be", "Be", "Be", "Be", "Be", "Be", "Be", "Be", "Be", "Be", "Be", "Be", "Be", "Be", "Be", "Be", "Be", "Be", "Be", "Be", "Be", "Be", "Be", "Be", "Be", "Be", "Be", "Be", "Be", "Be", "Be", "Be", "Be", "Be", "Be", "Be", "Be", "Be", "Be"], "positions_angstrom": [[-2.959, 2.656, 5.5], [-9.147, 2.656, 5.5], [-2.418, 0.489, 6.094], [-8.607, 0.489, 6.094], [-0.535, 1.741, 6.042], [-6.723, 1.741, 6.042], [-0.067, 3.885, 6.728], [-6.255, 3.885, 6.728], [-4.607, 1.748, 6.892], [-10.795, 1.748, 6.892], [-2.205, 2.664, 7.656], [-8.393, 2.664, 7.656], [-4.101, 3.984, 7.426], [-10.289, 3.984, 7.426], [-1.541, 0.422, 8.167], [-7.729, 0.422, 8.167], [-12.348, 2.6, 8.536], [-6.16, 2.6, 8.536], [-5.522, 0.472, 9.136], [-11.71, 0.472, 9.136], [-3.682, 1.784, 9.112], [-9.87, 1.784, 9.112], [-3.094, 3.92, 9.768], [-9.282, 3.92, 9.768], [-1.536, 1.721, 10.038], [-7.73, 1.748, 10.034], [-5.299, 2.677, 10.673], [-11.464, 2.626, 10.662], [-0.955, 3.95, 10.641], [-7.159, 3.992, 10.662], [-4.657, 0.431, 11.253], [-10.828, 0.446, 11.268], [-3.097, 2.562, 11.637], [-9.311, 2.632, 11.66], [-2.48, 0.398, 12.17], [-8.642, 0.508, 12.171], [-0.538, 1.731, 12.268], [-6.76, 1.86, 12.248], [0.035, 3.888, 12.739], [-6.179, 3.994, 12.904], [-4.655, 1.732, 13.118], [-10.816, 1.765, 13.256], [-2.175, 2.417, 13.8], [-8.325, 2.79, 13.765], [-4.063, 3.888, 13.774], [-10.268, 4.003, 13.748], [-1.472, 0.216, 14.134], [-7.709, 0.599, 14.206], [-6.218, 2.843, 14.938], [-5.616, 5.072, 14.982], [-8.73, 3.959, 15.815], [-10.648, 2.945, 15.721], [-8.526, 6.216, 15.795], [-10.677, 5.164, 15.731], [-12.637, 4.157, 15.944], [-14.59, 3.172, 15.885], [-12.612, 6.327, 15.553], [-14.565, 5.388, 15.974], [-16.511, 4.163, 15.992], [-16.414, 6.401, 15.448], [-5.708, 4.074, 17.47], [-5.674, 6.252, 17.301], [-7.754, 5.151, 17.55], [-9.857, 4.105, 17.592], [-7.735, 2.965, 17.554], [-9.82, 6.297, 17.529], [-11.896, 5.256, 17.593], [-13.944, 4.173, 17.676], [-11.894, 3.05, 17.586], [-13.887, 6.371, 17.653], [-15.968, 5.234, 17.619], [-15.97, 3.009, 17.588], [-6.431, 3.024, 19.369], [-6.431, 5.212, 19.369], [-8.493, 4.118, 19.369], [-10.556, 3.024, 19.369], [-8.493, 6.305, 19.369], [-10.556, 5.212, 19.369], [-12.619, 4.118, 19.369], [-14.682, 3.024, 19.369], [-12.619, 6.305, 19.369], [-14.682, 5.212, 19.369], [-16.744, 4.118, 19.369], [-16.744, 6.305, 19.369], [-5.743, 4.118, 21.154], [-5.743, 6.305, 21.154], [-7.806, 5.212, 21.154], [-9.869, 4.118, 21.154], [-7.806, 3.024, 21.154], [-9.869, 6.305, 21.154], [-11.931, 5.212, 21.154], [-13.994, 4.118, 21.154], [-11.931, 3.024, 21.154], [-13.994, 6.305, 21.154], [-16.057, 5.212, 21.154], [-16.057, 3.024, 21.154]]}, "structure_relaxed_by_DFT": {"cell_angstrom": [[0.0, 4.376, 0.0], [-12.376, 0.0, 0.0], [0.0, 0.0, 26.654]], "elements": ["Si", "Si", "Co", "Co", "Si", "Si", "Co", "Co", "Co", "Co", "Co", "Co", "Si", "Si", "Si", "Si", "Si", "Si", "Co", "Co", "Si", "Si", "Co", "Co", "Co", "Co", "Co", "Co", "Si", "Si", "Si", "Si", "Si", "Si", "Co", "Co", "Si", "Si", "Co", "Co", "Co", "Co", "Co", "Co", "Si", "Si", "Si", "Si", "Be", "Be", "Be", "Be", "Be", "Be", "Be", "Be", "Be", "Be", "Be", "Be", "Be", "Be", "Be", "Be", "Be", "Be", "Be", "Be", "Be", "Be", "Be", "Be", "Be", "Be", "Be", "Be", "Be", "Be", "Be", "Be", "Be", "Be", "Be", "Be", "Be", "Be", "Be", "Be", "Be", "Be", "Be", "Be", "Be", "Be", "Be", "Be"], "positions_angstrom": [[-2.959, 2.656, 5.5], [-9.147, 2.656, 5.5], [-2.418, 0.489, 6.094], [-8.607, 0.489, 6.094], [-0.535, 1.741, 6.042], [-6.723, 1.741, 6.042], [-0.067, 3.885, 6.728], [-6.255, 3.885, 6.728], [-4.607, 1.748, 6.892], [-10.795, 1.748, 6.892], [-2.205, 2.664, 7.656], [-8.393, 2.664, 7.656], [-4.101, 3.984, 7.426], [-10.289, 3.984, 7.426], [-1.541, 0.422, 8.167], [-7.729, 0.422, 8.167], [-12.348, 2.6, 8.536], [-6.16, 2.6, 8.536], [-5.522, 0.472, 9.136], [-11.71, 0.472, 9.136], [-3.682, 1.784, 9.112], [-9.87, 1.784, 9.112], [-3.094, 3.92, 9.768], [-9.282, 3.92, 9.768], [-1.539, 1.722, 10.049], [-7.734, 1.753, 10.037], [-5.302, 2.672, 10.67], [-11.48, 2.635, 10.679], [-0.961, 3.953, 10.654], [-7.169, 3.99, 10.656], [-4.669, 0.42, 11.246], [-10.848, 0.438, 11.277], [-3.104, 2.553, 11.636], [-9.318, 2.622, 11.654], [-2.49, 0.392, 12.17], [-8.657, 0.501, 12.164], [-0.55, 1.724, 12.291], [-6.774, 1.855, 12.244], [0.022, 3.865, 12.808], [-6.213, 3.984, 12.897], [-4.678, 1.706, 13.11], [-10.824, 1.759, 13.259], [-2.214, 2.438, 13.819], [-8.351, 2.784, 13.752], [-4.114, 3.868, 13.732], [-10.26, 4.01, 13.741], [-1.539, 0.24, 14.132], [-7.735, 0.591, 14.201], [-6.264, 2.804, 14.917], [-5.614, 5.059, 14.946], [-8.736, 3.942, 15.801], [-10.632, 2.932, 15.67], [-8.559, 6.197, 15.768], [-10.679, 5.167, 15.694], [-12.619, 4.195, 15.884], [-14.562, 3.213, 15.875], [-12.624, 6.362, 15.486], [-14.557, 5.439, 15.962], [-16.469, 4.208, 15.95], [-16.418, 6.428, 15.414], [-5.682, 4.055, 17.418], [-5.648, 6.22, 17.171], [-7.732, 5.145, 17.51], [-9.842, 4.126, 17.568], [-7.713, 2.959, 17.501], [-9.796, 6.315, 17.493], [-11.886, 5.287, 17.54], [-13.917, 4.205, 17.637], [-11.88, 3.078, 17.527], [-13.853, 6.404, 17.624], [-15.945, 5.247, 17.607], [-15.954, 3.025, 17.558], [-6.408, 3.037, 19.332], [-6.408, 5.225, 19.332], [-8.471, 4.131, 19.332], [-10.534, 3.037, 19.332], [-8.471, 6.319, 19.332], [-10.534, 5.225, 19.332], [-12.596, 4.131, 19.332], [-14.659, 3.037, 19.332], [-12.596, 6.319, 19.332], [-14.659, 5.225, 19.332], [-16.722, 4.131, 19.332], [-16.722, 6.319, 19.332], [-5.721, 4.131, 21.117], [-5.721, 6.319, 21.117], [-7.783, 5.225, 21.117], [-9.846, 4.131, 21.117], [-7.783, 3.037, 21.117], [-9.846, 6.319, 21.117], [-11.909, 5.225, 21.117], [-13.972, 4.131, 21.117], [-11.909, 3.037, 21.117], [-13.972, 6.319, 21.117], [-16.034, 5.225, 21.117], [-16.034, 3.037, 21.117]]}, "run_times": ["search of a film's placings with PET-MAD (96 atoms): 112 s on 16 vCPUs (AMD EPYC).", "r²SCAN+rVV10 relaxation of a slab, 5 runs (48 to 96 atoms): 24 to 229 s each on 16 vCPUs (AMD EPYC, Intel Xeon)."]}